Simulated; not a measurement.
{"material": "ZrCu2P2", "space_group": "P-3m1 (164)", "method": "Plane-wave PAW DFT in our DFT code, on a perfect, fully ordered crystal, which may really be disordered, or stable only at another pressure or temperature. The main method, r²SCAN, relaxed it at 0 K within its space group, and searched its primitive cell for a lower electronic or magnetic state. Its Fermi surface is in r²SCAN, PBEsol, LAK (the meta-GGA of Lebeda, Aschebrock and Kümmel), HSE06 and r²SCAN with spin–orbit coupling, all from that structure and any moments, with no further search. Spin–orbit coupling is left out unless it's named. The interpolated bands were cut into sheets at a row of energies, for a thermal mean at 295 K, and Chambers's formula was summed over the electrons' semiclassical orbits on them, without magnetic breakdown. Except in any section on phonons, the scattering isn't calculated. Every state is assumed to have either the same mean free path λ or the same relaxation time, whose size then cancels from the weak-field Hall coefficient.", "definitions": "The Hall tensor R is that of E = (R B) × J, and is negative for electrons. Its mean is a third of its trace. The Hall density is 1/|eR|, from that mean, and counts the carriers only for a single round pocket. ρλ is the resistivity times an equal path, and its mean is that of the mean conductivity. The Hall mobility is the size of the mean R over the mean resistivity, so in an anisotropic metal it mixes directions. It's left out where the anisotropy is extreme, or puts it above the mobility for every choice of axes. The ballistic conductance is per area of the named plane. x lies along a, y in the plane of a and b, and z at right angles to both.", "tests": "Our tests, as shares of a Hall tensor's largest component (or of 0.5e-10 m³/C, if that is more), for assumed scattering: in the main method, finer meshes and sheets moved about 4,000 metals' tensors at 0 K by a median 0.3%, about one in 100 by over 10%, and the worst by 56%. Our own sum over the triangles stands in for the orbits where the usual sheets failed, where ρλ differs over tenfold between directions, or where the tensors at 0 and 295 K lie very far apart. In PBEsol, VASP with BoltzTraP2 repeated 131 cells of up to 8 atoms within a median 2.5% for equal paths and 5% for equal times, though a tenth were over about 20% off, and the worst 73%. The finer settings moved the mean transverse magnetoresistance at 100 T nm by a median 0.3% of itself and up to 20%, where it's over 0.001%. HSE06's k-mesh is twice as coarse as the others', and neither it nor the phonons' meshes were tested.", "lab_check": "Our Hall coefficients missed their lab check, which was fixed beforehand for equal paths. In 15 nonmagnetic compounds at room temperature, two of them silicides and none an aluminide, the main method's differed from the measured ones by a median 59%, with one sign wrong, and 5 of 14 elements' signs were wrong too. For equal times the compounds' differed by 57%, with no sign wrong. With the phonons' own scattering they differed by 39%, with no sign wrong, in the 14 that gave a value. Most of the measurements are of films or were read off figures, and three doubtful ones were left out. Other studies of three of our worst misses, which we looked for only afterwards, differ from those used by up to tenfold and lie nearer to ours, so these figures may overstate our errors up to twofold.", "doubts": ["Some of these results are doubtful; see the notes after them."], "with_the_phonons'_scattering": {"method": "The linearised Boltzmann equation was solved at 295 K, at each functional's own 0 K lattice and without spin–orbit coupling, with harmonic phonons and their couplings from density-functional perturbation theory. It leaves out thermal expansion, anharmonicity, defects and all other scattering. The mean free path is ρλ over the resistivity, averaged over three axes.", "by_method": {"r²SCAN": {"Hall_coefficient_1e-10_m3_C": {"field along a": -3.72, "field along c": 26.4, "mean": 6.3}, "resistivity_uohm_cm": {"along a": 27.5, "along c": 16.3, "mean": 22.3}, "mean_free_path_nm": 18.9, "Hall_mobility_cm2_V_s": 28.0, "cell_lengths_A": [3.8, 3.8, 6.158]}}, "the_resistivity's_lab_check": "This method missed its lab check. At room temperature the main method differed from the measured phonon-limited resistivities of 10 compounds by a factor of 1.6 on average (7 too low). Studies of one compound can differ by 70%. It differed from 16 less certain values, most of which include defects' resistance, by a factor of 1.9 on average (15 too low)."}, "Hall_coefficient_at_295_K_for_assumed_scattering_1e-10_m3_C": {"r²SCAN": {"equal_mean_free_paths": {"field along a": -8.55, "field along c": 14.5, "mean": -0.88}, "equal_relaxation_times": {"field along a": -4.51, "field along c": 22.1, "mean": 4.36}}, "PBEsol": {"equal_mean_free_paths": {"field along a": -7.99, "field along c": 15.9, "mean": -0.013}, "equal_relaxation_times": {"field along a": -4.87, "field along c": 18.3, "mean": 2.85}}, "LAK": {"equal_mean_free_paths": {"field along a": -9.21, "field along c": 13.2, "mean": -1.73}, "equal_relaxation_times": {"field along a": -4.65, "field along c": 25.3, "mean": 5.33}}, "HSE06": {"equal_mean_free_paths": {"field along a": -10.1, "field along c": 12.1, "mean": -2.68}, "equal_relaxation_times": {"field along a": -4.37, "field along c": 29.3, "mean": 6.87}}, "r²SCAN with spin–orbit coupling": {"equal_mean_free_paths": {"field along a": -8.83, "field along c": 14.2, "mean": -1.16}, "equal_relaxation_times": {"field along a": -5.05, "field along c": 21.3, "mean": 3.73}}}, "its_mean_for_equal_paths": {"sign": "It's within 0.05e-10 m³/C of zero in at least one method, so its sign is unsure.", "range_across_methods_1e-10_m3_C": 2.67, "as_percent_of_their_mean_size": 210.0, "equal_times_give_the_opposite_sign_in": ["r²SCAN", "LAK", "HSE06", "r²SCAN with spin–orbit coupling"]}, "by_band_in_r²SCAN_for_equal_paths": {"about": "The bands near the Fermi level, upwards in energy, but for those with next to no part. Two that a screw axis sticks together on a face of the zone count as one.", "bands": [{"percent_of_the_conductivity": 2.5, "part_of_the_mean_Hall_coefficient_1e-10_m3_C": 2.02}, {"percent_of_the_conductivity": 7.9, "part_of_the_mean_Hall_coefficient_1e-10_m3_C": 7.13}, {"percent_of_the_conductivity": 36.8, "part_of_the_mean_Hall_coefficient_1e-10_m3_C": 10.6}, {"percent_of_the_conductivity": 52.8, "part_of_the_mean_Hall_coefficient_1e-10_m3_C": -20.6}]}, "magnetoresistance": {"about": "The rise of the resistivity in a field, in % and to no finer than 0.001, for equal paths. It depends only on the field times the path. A mean is over fields and currents along x, y and z. These values have no lab check.", "transverse_mean": {"r²SCAN": {"100 T nm": 2.6, "1000 T nm": 88.0}, "PBEsol": {"100 T nm": 2.5, "1000 T nm": 78.0}, "LAK": {"100 T nm": 2.6, "1000 T nm": 91.0}, "HSE06": {"100 T nm": 2.6, "1000 T nm": 96.0}, "r²SCAN with spin–orbit coupling": {"100 T nm": 2.5, "1000 T nm": 87.0}}, "longitudinal_mean": {"r²SCAN": {"100 T nm": 1.2, "1000 T nm": 31.0}, "PBEsol": {"100 T nm": 1.2, "1000 T nm": 33.0}, "LAK": {"100 T nm": 1.2, "1000 T nm": 30.0}, "HSE06": {"100 T nm": 1.2, "1000 T nm": 30.0}, "r²SCAN with spin–orbit coupling": {"100 T nm": 1.1, "1000 T nm": 31.0}}, "in_r²SCAN_at_100_T_nm": {"field along x": {"current along x": 1.3, "current along y": 2.7, "current along z": 2.4}, "field along y": {"current along x": 2.7, "current along y": 1.3, "current along z": 2.4}, "field along z": {"current along x": 2.7, "current along y": 2.7, "current along z": 0.93}}}, "Fermi_surface": {"r²SCAN": {"rho_lambda_1e-16_ohm_m2": {"along a": 51.5, "along c": 31.4, "mean": 42.4}, "mean_speed_1e5_m_s": 6.4, "ballistic_conductance_1e15_S_m2": {"(0001)": 0.214, "(10-10)": 0.158, "(11-20)": 0.155, "(10-11)": 0.17}}, "PBEsol": {"rho_lambda_1e-16_ohm_m2": {"along a": 43.1, "along c": 26.6, "mean": 35.7}, "mean_speed_1e5_m_s": 6.28, "ballistic_conductance_1e15_S_m2": {"(0001)": 0.254, "(10-10)": 0.189, "(11-20)": 0.186, "(10-11)": 0.202}}, "LAK": {"rho_lambda_1e-16_ohm_m2": {"along a": 55.9, "along c": 33.8, "mean": 45.9}, "mean_speed_1e5_m_s": 6.26, "ballistic_conductance_1e15_S_m2": {"(0001)": 0.198, "(10-10)": 0.145, "(11-20)": 0.142, "(10-11)": 0.157}}, "HSE06": {"rho_lambda_1e-16_ohm_m2": {"along a": 60.8, "along c": 36.9, "mean": 50.0}, "mean_speed_1e5_m_s": 7.31, "ballistic_conductance_1e15_S_m2": {"(0001)": 0.182, "(10-10)": 0.133, "(11-20)": 0.13, "(10-11)": 0.144}}, "r²SCAN with spin–orbit coupling": {"rho_lambda_1e-16_ohm_m2": {"along a": 51.6, "along c": 31.5, "mean": 42.6}, "mean_speed_1e5_m_s": 6.38, "ballistic_conductance_1e15_S_m2": {"(0001)": 0.214, "(10-10)": 0.157, "(11-20)": 0.154, "(10-11)": 0.17}}}, "at_0_K": {"Hall_coefficient_1e-10_m3_C": {"r²SCAN": {"equal_mean_free_paths": {"field along a": -8.61, "field along c": 13.9, "mean": -1.12}, "equal_relaxation_times": {"field along a": -4.58, "field along c": 22.3, "mean": 4.39}}, "LAK": {"equal_mean_free_paths": {"field along a": -9.35, "field along c": 12.9, "mean": -1.92}, "equal_relaxation_times": {"field along a": -4.75, "field along c": 25.6, "mean": 5.35}}, "HSE06": {"equal_mean_free_paths": {"field along a": -10.2, "field along c": 12.0, "mean": -2.81}, "equal_relaxation_times": {"field along a": -4.49, "field along c": 29.5, "mean": 6.84}}, "r²SCAN with spin–orbit coupling": {"equal_mean_free_paths": {"field along a": -8.87, "field along c": 13.7, "mean": -1.33}, "equal_relaxation_times": {"field along a": -5.11, "field along c": 21.5, "mean": 3.76}}}, "largest_change_of_a_component_with_finer_meshes_and_sheets_in_r²SCAN": {"equal_mean_free_paths": {"1e-10_m3_C": 0.01, "percent_of_the_largest_component": 0.1}, "equal_relaxation_times": {"1e-10_m3_C": 0.046, "percent_of_the_largest_component": 0.2}}}, "copper_calculated_likewise": {"Hall_coefficient_at_295_K_1e-10_m3_C": {"with_the_phonons'_scattering": {"r²SCAN": -0.399, "PBEsol": -0.389, "RPBE": -0.477}, "equal_mean_free_paths": {"r²SCAN": -0.357, "PBEsol": -0.358, "LAK": -0.35, "HSE06": -0.375}, "equal_relaxation_times": {"r²SCAN": -0.452, "PBEsol": -0.453, "LAK": -0.444, "HSE06": -0.472}}, "transverse_magnetoresistance_at_100_T_nm_percent": {"r²SCAN": 0.027, "PBEsol": 0.027, "LAK": 0.027, "HSE06": 0.028}}, "structure_in_r²SCAN": {"conventional_cell": {"lengths_A": [3.7995, 3.7995, 6.1581], "angles_deg": [90.0, 90.0, 120.0]}, "primitive_vectors_A": [[3.7995, 0.0, 0.0], [-1.8998, 3.2905, 0.0], [0.0, 0.0, 6.1581]], "fractional_sites": [["Zr", 0.0, 0.0, 0.0], ["Cu", 0.3333, 0.6667, 0.3614], ["Cu", 0.6667, 0.3333, 0.6386], ["P", 0.3333, 0.6667, 0.7479], ["P", 0.6667, 0.3333, 0.2521]]}, "notes_on_the_results": {"doubts": ["The mean Hall coefficient's sign depends on the scattering: r²SCAN's for equal paths is the opposite of that for equal times and the phonons' own scattering in r²SCAN, and so may be wrong.", "In r²SCAN its bands' parts of the mean Hall coefficient for equal paths nearly cancel, so unequal scattering could change even its sign."]}, "run_times": ["r²SCAN relaxation of the crystal, with a search for lower electronic states, in our DFT code (5 atoms): 89 s on 32 vCPUs (AMD EPYC 9755).", "r²SCAN Fermi sheets at 295 K, with their orbits in a magnetic field, in our DFT code (5 atoms): 214 s on 16 vCPUs (AMD EPYC).", "r²SCAN Fermi sheets at 0 K, with their orbits in a magnetic field, in our DFT code, 2 runs (5 atoms): 14 to 34 s each on 16 vCPUs (AMD EPYC, Intel Xeon).", "PBEsol Fermi sheets at 295 K, with their orbits in a magnetic field, in our DFT code (5 atoms): 123 s on 16 vCPUs (Intel Xeon).", "LAK Fermi sheets at 295 K, with their orbits in a magnetic field, in our DFT code (5 atoms): 94 s on 16 vCPUs (Intel Xeon).", "LAK Fermi sheets at 0 K, with their orbits in a magnetic field, in our DFT code (5 atoms): 29 s on 16 vCPUs (Intel Xeon).", "HSE06 Fermi sheets at 295 K, with their orbits in a magnetic field, in our DFT code (5 atoms): 63 s on 16 vCPUs (AMD EPYC).", "HSE06 Fermi sheets at 0 K, with their orbits in a magnetic field, in our DFT code (5 atoms): 23 s on 16 vCPUs (AMD EPYC).", "r²SCAN with spin–orbit coupling Fermi sheets at 295 K, with their orbits in a magnetic field, in our DFT code (5 atoms): 62 s on 16 vCPUs (AMD EPYC).", "r²SCAN with spin–orbit coupling Fermi sheets at 0 K, with their orbits in a magnetic field, in our DFT code (5 atoms): 30 s on 16 vCPUs (AMD EPYC).", "r²SCAN phonons and their Hall coefficient, in our DFT code (5 atoms): 3,057 s on 32 vCPUs (Intel Xeon)."]}